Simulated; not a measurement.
{"formula": "Bi2ScO6", "space_group": "P321", "property": "electric field gradients and quadrupole couplings", "method": {"name": "r²SCAN", "program": "dft", "known_error": "In our tests on 74 crystals, 83 quadrupole couplings of various elements lay typically 10% from the measured ones, and within 25% four times in five, though small ones can be far off."}, "notes": ["The gradients are for atoms at rest. Vzz is the tensor's principal value of largest size. A coupling is the size of eQVzz/h, for the isotope's tabulated quadrupole moment Q (Stone, IAEA, INDC(NDS)-0833, 2021, and for Bi arXiv:2503.19488). A site's number counts its element's sites in the structure's order. The gradients are calculated with harder PAW data than usual, which can change the gradients at elements other than Bi by about a tenth.", "Spin–orbit coupling is left out, which can move the gradients at and beside Bi. In our tests it moved some heavy elements' by next to nothing, and Bi's in Bi₂Se₃ by over half."], "caution": "The crystal's structure or ground state is in some doubt; see the notes after the results.", "structure": {"cell": {"a": 9.268, "c": 4.873}, "sites": [["Bi", "3e", 0.3669, 0, 0], ["Bi", "3f", 0.7014, 0, 0.5], ["Sc", "1a", 0, 0, 0], ["Sc", "2d", "1/3", "2/3", 0.4978], ["O", "6g", 0.095, 0.2168, 0.2352], ["O", "6g", 0.1149, 0.5865, 0.2697], ["O", "6g", 0.2212, 0.4436, 0.7267]], "relaxed_in": "r²SCAN", "starting_structure": "a calculated one from the Alexandria database"}, "values": {"sites": {"Bi1": {"Vzz_1e21_V_per_m2": 6.86, "asymmetry": 0.33, "Vzz_axis": "at 61° to its shortest bond (to O)", "isotope": "209Bi", "quadrupole_coupling_size_MHz": 70.0, "highest_NQR_line_MHz": 11.6}, "Bi2": {"Vzz_1e21_V_per_m2": -10.0, "asymmetry": 0.14, "Vzz_axis": "at 47° to its shortest bond (to O)", "isotope": "209Bi", "quadrupole_coupling_size_MHz": 102, "highest_NQR_line_MHz": 17.0}, "Sc1": {"Vzz_1e21_V_per_m2": 0.85, "asymmetry": 0.0, "isotope": "45Sc", "quadrupole_coupling_size_MHz": 4.52, "highest_NQR_line_MHz": 0.968}, "Sc2": {"Vzz_1e21_V_per_m2": 2.37, "asymmetry": 0.0, "isotope": "45Sc", "quadrupole_coupling_size_MHz": 12.6, "highest_NQR_line_MHz": 2.7}, "O1": {"Vzz_1e21_V_per_m2": 12.4, "asymmetry": 0.61, "isotope": "17O", "quadrupole_coupling_size_MHz": 7.67, "highest_NQR_line_MHz": 2.16}, "O2": {"Vzz_1e21_V_per_m2": 11.8, "asymmetry": 0.66, "isotope": "17O", "quadrupole_coupling_size_MHz": 7.32, "highest_NQR_line_MHz": 2.05}, "O3": {"Vzz_1e21_V_per_m2": 12.4, "asymmetry": 0.62, "isotope": "17O", "quadrupole_coupling_size_MHz": 7.66, "highest_NQR_line_MHz": 2.16}}}, "ground_state": {"method": "r²SCAN", "program": "dft", "energy_above_hull_meV_per_atom": 81, "magnetic_order": "none"}, "notes_on_the_results": {"notes": ["By Löwdin's projections, Bi1's p orbital along the axis of Vzz holds 0.51 electrons, and the two across it 0.53 each on average; Bi2's p orbital along the axis of Vzz holds 0.56 electrons, and the two across it 0.55 each on average. These counts move charge from anions to cations, so they compare only between sites with like neighbours, and to about 0.03 electron. In our tests an imbalance of under 0.2 electron followed the gradient poorly.", "At Sc1, Sc2, O1, O2 and O3, a coarser mesh of k-points may change the gradient by up to a quarter, or by 0.04 × 10²¹ V/m² where it is small.", "The remaining notes are on the crystal's structure and ground state.", "By the formula's charges, its Bi has a partly filled s shell, so in the real crystal those ions may split into two valences and open a gap. In our tests BaBiO₃, SrBiO₃ and BiO₂ were metals with one Bi site, but had gaps in lower forms with two."]}, "run_times": {"this_property": ["r²SCAN single point with electric field gradients, 2 runs (27 atoms, 800 eV cutoff): 35 s (180 k-points) and 46 s (288 k-points) on 16 vCPUs (AMD EPYC).", "r²SCAN single point (27 atoms, 270 k-points): 19 s on 16 vCPUs (AMD EPYC).", "Together these used 27 vCPU-minutes."]}}